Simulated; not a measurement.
{"formula": "CoNiPt4", "space_group": "P4/mmm", "property": "magnetocrystalline anisotropy and orbital moments", "method": {"name": "r²SCAN with spin–orbit coupling, in the projected form, by second variation, summed by tetrahedra", "program": "dft", "known_error": "On 20 ferromagnetic metals in our tests, given their measured structures and orders, it had the measured easy direction for 16 and the anisotropy constant within a factor of two for 10, but another order can reverse its sign. r²SCAN has no unique form for spins that can tilt. On 60 random magnets with small cells, in the DFT code but with smearing, older PAW data and coarser k-meshes, the spin–orbit part in its multicollinear form, which we trust less, differed from the projected form's by a median of 21%, and had the other sign for 6. In the projected form, second variation came within 10% of self-consistent runs for 56 of the 58 of those that had both."}, "notes": ["With so heavy an element, second variation can be a third off a self-consistent result.", "The anisotropy is for 0 K, and includes the dipolar energy. We haven't tested the orbital moments against measurements.", "An element's sites are numbered as they come in the structure.", "The remaining notes are on the crystal's structure and ground state.", "r²SCAN puts the magnetic metals Cr, Fe and Co too low in energy beside many of their compounds, so one that has been made can seem unstable, most of all where that element is among its competing phases.", "r²SCAN can give a metal moments that are too large, or that the real one lacks, and can choose the wrong order."], "structure": {"cell": {"a": 2.722, "c": 11.287}, "sites": [["Co", "1a", 0, 0, 0], ["Ni", "1d", 0.5, 0.5, 0.5], ["Pt", "2g", 0, 0, 0.3451], ["Pt", "2h", 0.5, 0.5, 0.1588]], "relaxed_in": "r²SCAN", "starting_structure": "a calculated one from the Alexandria database"}, "values": {"anisotropy_constant_MJ_per_m3": -4.27, "anisotropy_energy_meV_per_magnetic_atom": -1.1, "easy_plane_at_right_angles_to": "c", "direction_is_clear_of_the_k_point_error": true, "field_that_turns_it_out_of_the_plane_T": 17, "spin_magnetisation_T": 0.62, "orbital_moments_μB": {"spins along c": {"Co": 0.08, "Ni": 0.035, "Pt1": 0.073, "Pt2": 0.075}, "spins along [110]": {"Co": 0.043, "Ni": 0.01, "Pt1": 0.091, "Pt2": 0.075}}}, "ground_state": {"method": "r²SCAN", "program": "dft", "energy_above_hull_meV_per_atom": 4, "magnetic_order": "ferromagnetic"}, "notes_on_the_results": {"notes": ["Spin–orbit coupling is added to the collinear state by second variation. In r²SCAN the spin moments within atomic spheres are Co 2.26, Ni 1.09, Pt1 0.33, Pt2 0.34 μB. The magnetic atoms are taken to be those of Co and Ni.", "The spins lie in the plane at right angles to c. Along c they cost 1.11 meV per magnetic atom more, so K = −4.27 MJ/m³, to within about 0.28 from the k-points and how they are summed.", "In meV per magnetic atom, the energy along [110] less that along c is made of −1.16 from spin–orbit coupling in second variation with smearing, +0.07 from removing the smearing and −0.02 from the dipolar fields between the atoms (without a sample's shape). Half the change in each element's spin–orbit energy is Co +0.06, Ni +0.26, Pt −1.07. That splits what two elements cause together equally between them, and would add up to the first part if second order were exact. Here the shares add up to −0.75, which is far from it, so they are at best a rough guide to which element causes the anisotropy.", "Orbital moments are means over a site's atoms, projected on orthogonalised (Löwdin) atomic orbitals, in second variation, and positive where parallel to the atom's spin.", "As a magnet it has no easy axis, and so no magnetic hardness.", "The dipolar part is summed over the spin density of the run without spin–orbit coupling. It leaves out each atom's field on itself, taking an atom to be all the points that lie nearest to it.", "In its projected form, r²SCAN sees the spin density only along the direction that is being tested, so a tilt of the spins away from that direction has no exchange field.", "By the DFT code's own check, the state without spin–orbit coupling may be unstable. No lower one was sought, and it could have another anisotropy.", "The finest k-mesh has 5,184 points. The directions' energies are summed on it by tetrahedra, which have no smearing but converge more slowly with the k-mesh. The density, the spin and orbital moments and the elements' shares have a Gaussian smearing of 0.1 eV. The PAW data and the cutoff, of 627 eV, are the defaults of the DFT code."]}, "run_times": {"this_property": ["r²SCAN single point (6 atoms, 648 k-points, spin-polarised): 30 s on 4 vCPUs (Intel Xeon).", "NumPy and SciPy, dipolar sum over the spin density: 4 s on 4 vCPUs (Intel Xeon).", "r²SCAN single point with force-theorem magnetic anisotropy, continued from the converged state (6 atoms, 648 k-points, 5,184-point k-mesh for the non-self-consistent bands, spin-polarised): 3.7 min on 4 vCPUs (Intel Xeon).", "Together these used 17 vCPU-minutes."]}}